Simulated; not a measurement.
{"formula": "CoAu3Sn6", "space_group": "P2_1/c", "property": "a calculation that gave no result", "of": {"calculation": "a Mössbauer calculation", "settings": {"element": "Sn"}}, "method": {"name": "a Mössbauer calculation, for the crystal as relaxed in r²SCAN", "program": "dft"}, "notes": ["The remaining notes are on the crystal's structure and ground state.", "r²SCAN puts the magnetic metals Cr, Fe and Co too low in energy beside many of their compounds, so one that has been made can seem unstable, most of all where that element is among its competing phases. r²SCAN puts grey tin, the reference for Sn, about 0.1 eV per atom too far below white tin, the metal (against the real difference in Mehl et al., arXiv:2010.07168). So a metal's formation energy can be about 0.1 eV too high for each Sn atom, as our fit to measured intermetallics also finds, with a wide scatter. That changes its energy above the hull only where elemental Sn is a competing phase.", "r²SCAN can give a metal moments that are too large, or that the real one lacks, and can choose the wrong order."], "caution": "The crystal's structure or ground state is in some doubt; see the notes after the results.", "structure": {"cell": {"a": 7.038, "b": 6.584, "c": 11.592, "beta": 123.59}, "sites": [["Co", "2a", 0, 0, 0], ["Au", "2d", 0.5, 0, 0.5], ["Au", "4e", 0.1909, 0.1748, 0.7063], ["Sn", "4e", 0.0867, 0.1712, 0.4186], ["Sn", "4e", 0.2448, 0.6298, 0.4071], ["Sn", "4e", 0.3867, 0.5541, 0.7293]], "relaxed_in": "r²SCAN", "starting_structure": "a calculated one from the Alexandria database"}, "ground_state": {"method": "r²SCAN", "program": "dft", "energy_above_hull_meV_per_atom": 66, "magnetic_order": "antiferromagnetic"}, "notes_on_the_results": {"notes": ["The electrons settled in another state when they were calculated again.", "The remaining notes are on the crystal's structure and ground state.", "In its magnetic order, a distortion strains the crystal by up to 0.2% and shifts atoms by up to 0.01 Å, which is averaged out in the structure that is given."]}, "run_times": {"this_calculation": ["r²SCAN single point with electric field gradients, 3 runs (40 atoms, 128 k-points, spin-polarised): 12 to 43 min each on 32 vCPUs (Intel Xeon), summing to 84 min."]}}